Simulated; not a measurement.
{"formula": "MgAl", "space_group": "P4/mmm", "property": "electric field gradients and quadrupole couplings", "method": {"name": "r²SCAN", "program": "our DFT code", "known_error": "In our tests on 74 crystals, 83 quadrupole couplings of various elements lay typically 10% from the measured ones, and within 25% four times in five, though small ones can be far off."}, "notes": ["The gradients are for atoms at rest. Vzz is the tensor's principal value of largest size. A coupling is the size of eQVzz/h, for the isotope's tabulated quadrupole moment Q (Stone, IAEA, INDC(NDS)-0833, 2021)."], "caution": "Some of these results are doubtful; see the notes after them.", "structure": {"cell": {"a": 2.979, "c": 4.249}, "sites": [["Mg", "1a", 0, 0, 0], ["Al", "1d", 0.5, 0.5, 0.5]], "relaxed_in": "r²SCAN", "starting_structure": "a calculated one from the Materials Project"}, "values": {"sites": {"Mg": {"Vzz_1e21_V_per_m2": -0.11, "asymmetry": 0.0, "isotope": "25Mg", "quadrupole_coupling_size_MHz": 0.506, "highest_NQR_line_MHz": 0.152}, "Al": {"Vzz_1e21_V_per_m2": -0.44, "asymmetry": 0.0, "Vzz_axis": "along c", "isotope": "27Al", "quadrupole_coupling_size_MHz": 1.57, "highest_NQR_line_MHz": 0.47}}}, "ground_state": {"method": "r²SCAN", "program": "our DFT code", "energy_above_hull_meV_per_atom": 24, "magnetic_order": "none"}, "notes_on_the_results": {"notes": ["By Löwdin's projections, Al's p orbital along the axis of Vzz holds 1.13 electrons, and the two across it 0.86 each on average. These counts move charge from anions to cations, so they compare only between sites with like neighbours, and to about 0.03 electron. In our tests such counts followed large changes of a gradient, but not always those of about 10%.", "At Mg, a coarser mesh of k-points may change the gradient by up to a quarter, or by 0.04 × 10²¹ V/m² where it is small.", "The remaining notes are on the crystal's structure and ground state.", "Only estimates put some other structures of this formula higher, so one may still be lower. They rest on stored DFT results in VASP's r²SCAN, shifted by a fit to the scale of our DFT code's r²SCAN. Only the shift depends on structures that a learned potential relaxed."]}, "run_times": {"this_property": ["Our DFT code, r²SCAN single point with electric field gradients, 2 runs (2 atoms): 7 s (10,108 k-points) and 15 s (26,244 k-points) on 4 vCPUs (AMD EPYC).", "Our DFT code, r²SCAN single point (2 atoms, 5,324 k-points): 6 s on 4 vCPUs (AMD EPYC).", "Together these used 1.9 vCPU-minutes."]}}